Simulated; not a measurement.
{"formula": "NaYbS2", "space_group": "R-3m", "property": "relaxed structure and ground state", "method": {"name": "LAK", "program": "VASP 6.6.1", "in_general": "The crystal is relaxed with density functional theory in VASP, a plane-wave PAW code, using LAK, a meta-GGA functional, with spin. DFT starts from a learned potential's guess (PET-MAD or PET-OMat) where that lies near the starting structure, and from the starting structure too where the guess goes far. A few collinear magnetic orders are tried wherever a moment survives, and the relaxation keeps the starting symmetry unless such an order lowers it. All this is at 0 K, for perfectly ordered crystals, without zero-point energy, spin–orbit coupling, a Hubbard U or long-range dispersion forces. VASP gives the energies, forces and stresses, and our own optimiser moves the atoms and the cell, with the stress corrected for the finite cutoff.", "caveats": ["The ground state's runs didn't search the filling of the open d or f shell, so a state of lower energy, perhaps with a gap, may have been missed."]}, "notes": ["Yb's 4f electrons are in the valence. Functionals often place such levels poorly, and we haven't tested LAK on them."], "caution": "Some of these results are doubtful; see the notes after them.", "structure": {"cell": {"a": 3.969, "c": 19.521}, "sites": [["Na", "3a", 0, 0, 0], ["Yb", "3b", 0, 0, 0.5], ["S", "6c", 0, 0, 0.2423]], "relaxed_in": "LAK", "starting_structure": "a measured one from the Crystallography Open Database", "before_relaxation": {"space_group": "R-3m", "cell": {"a": 3.901, "c": 19.736}, "sites": [["Na", "3a", 0, 0, 0], ["Yb", "3b", 0, 0, 0.5], ["S", "6c", 0, 0, 0.2428]]}}, "values": {"volume_Å3_per_atom": 22.2, "density_g_per_cm3": 4.87, "formation_energy_eV_per_atom": -1.927, "band_gap_eV": 0.0, "magnetic_order": "antiferromagnetic", "net_spin_moment_μB_per_formula_unit": 0.0, "largest_atomic_spin_moment_μB": 0.83}, "measured": ["Measured at 293 K: a = 3.901 Å and c = 19.736 Å (Schleid and Lissner, European Journal of Solid State and Inorganic Chemistry 30, 829, 1993; COD 4030532). The relaxed volume is 2.4% larger. In the measured cell, the relaxed fractional coordinates put every atom within 0.01 Å of its measured place."], "notes_on_the_results": {"notes": ["Relaxed NaYbS₂: space group R-3m, 4 atoms in the primitive cell, 22.20 Å³ per atom, 4.87 g/cm³", "Neighbours: Na has 6 S at 2.90 Å [NaS₆ octahedron, angles 86 to 94°]. Yb has 6 S at 2.73 Å [YbS₆ octahedron, angles 87 to 93°]. S has 3 Yb at 2.73 Å and 3 Na at 2.90 Å. The shortest Na–Na distance is 3.97 Å, Yb–Yb 3.97 Å and Na–Yb 3.98 Å.", "Formation energy: −1.927 eV per atom, from bcc Na (space group Im-3m), fcc Yb (space group Fm-3m) and orthorhombic S₈ (space group Fddd).", "Magnetism: undecided, since the states that were compared may fill their orbitals differently. The results here are for the one that ends lowest, which is antiferromagnetic, with no net moment. Spins are opposed in 2/3 of the Yb–Yb pairs at 3.97 Å. The spins form alternating (012) layers, 3.2 Å apart. The moments within atomic spheres, whose radii are about 0.4 of each atom's shortest bond and so grow with it, are Yb ±0.83 μB.", "This is the lowest state found from 11 collinear starts. On the structure to which parallel spins first relaxed, rougher runs with fewer k-points give the states these energies in meV per Yb, by the share of Yb–Yb pairs that are opposed: 2/3 at 3.93 Å, 1/3 at 6.80 Å and 2/3 at 7.02 Å, −260; 2/3 at 3.93 Å, 1/3 at 6.80 Å and 1/3 at 7.02 Å, −260; 2/3 at 3.93 Å, 2/3 at 6.80 Å and 1/3 at 7.02 Å, −259; this order (2/3 at 3.93 Å, 2/3 at 6.80 Å and 2/3 at 7.02 Å), −259; parallel, 0. With each relaxed and with the full k-points, this state lies 415 meV per Yb below parallel spins. The order that is lowest in the list has no final run to set against this one, so the pattern of the opposed spins is in doubt. The list leaves out further states, from −49 up.", "In our runs on such 4f spins, the parallel order and the best opposed one mostly lie within a few meV, so a difference this large probably comes from another filling of the 4f orbitals. It isn't counted as a coupling of the spins, and the order is in doubt.", "Band gap (LAK): none, or under 0.05 eV, as the valence and conduction bands touch or nearly do. The density of states at the Fermi level, averaged over about 0.1 eV, is 0.17 per eV per atom."], "on_the_method": {"caveats": ["The order that is lowest in the list has no final run to set against this one, so the pattern of the opposed spins is in doubt.", "In our runs on such 4f spins, the parallel order and the best opposed one mostly lie within a few meV, so a difference this large probably comes from another filling of the 4f orbitals. It isn't counted as a coupling of the spins, and the order is in doubt."]}}, "run_times": {"this_calculation": ["VASP, LAK single point, 11 runs (light settings): from 1.8 min (4 atoms, 64 k-points, spin-polarised) to 86 min (8 atoms, 54 k-points, spin-polarised) on 4 vCPUs (AMD EPYC), summing to 4.5 h.", "VASP, LAK single point, 3 runs (spin-polarised): from 1.7 h (8 atoms, 800 k-points) to 3.0 h (16 atoms, 64 k-points, light settings) on 16 vCPUs, summing to 7.0 h.", "The learned potential PET-OMat, finite-difference Hessian to precondition DFT's relaxation, 4 runs: from 9 s (16 atoms) to 13 s (8 atoms) on 4 vCPUs (Intel Xeon), summing to 44 s.", "VASP, LAK relaxation, 3 runs (spin-polarised): from 16 min (4 atoms, 242 k-points, 4 steps) to 2.1 h (8 atoms, 120 k-points, 4 steps) on 16 vCPUs, summing to 3.6 h.", "VASP, LAK relaxation (16 atoms, 60 k-points, spin-polarised, 15 steps): 9.9 h on 32 vCPUs (AMD EPYC).", "VASP, LAK single point, unfinished (16 atoms, 400 k-points, spin-polarised): 10 h on 32 vCPUs (AMD EPYC).", "VASP, LAK single point with band energies (8 atoms, 800 k-points, bands at 856 k-points, spin-polarised): 1.7 h on 32 vCPUs (AMD EPYC).", "Together these used 879 vCPU-hours."]}}